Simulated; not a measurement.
{"formula": "Ge", "space_group": "Fd-3m", "property": "point defect", "of": {"defect": "F on Ge's site"}, "method": {"name": "HSE06 supercell at one k-point, with the atoms relaxed from where r²SCAN left them after a search in PBEsol, and corrected for its size, with r²SCAN's changes of energy in a larger supercell of 256 atoms", "program": "VASP 6.6.1, with our DFT code for the band gap and the permittivities, our DFT code for the step to the valence-band top, and pydefect 0.10.1 for the correction", "known_error": "This sort of defect wasn't checked systematically, but donors' levels deeper than 0.1 eV were 0.3 eV from measured ones on average, and anion vacancies' 0.5 eV; those tests had no larger supercell and no relaxation in the hybrid. This method failed a later check on impurities in Ge, which was that check's only host with a gap under 1 eV. It missed 9 of 19 measured levels, and we allowed at most a fifth. With each missed one put at a band edge, it was off by 31% of the gap on average, and a guess of mid-gap by 24%. That leaves out 11 more, which it hadn't settled or hadn't been run for. Any check of this hybrid's levels against measurement, here or in the notes, used r²SCAN's step from the supercell's highest filled level to the valence-band top. None was repeated with the hybrid's own step, which is used here. That step is calculated in our DFT code, and is taken to be the same in VASP. None of our checks against measurement used the larger supercell that is used here, or its k-point."}, "caution": "Some of these results are doubtful; see the notes after them.", "structure": {"origin_choice": 2, "cell": {"a": 5.673}, "sites": [["Ge", "8a", 0.125, 0.125, 0.125]], "relaxed_in": "r²SCAN", "starting_structure": "a measured one from the Crystallography Open Database"}, "values": {"host_band_gap_eV": 0.77, "stable_charges": null, "transition_levels": [{"charges": "+1/0", "above_valence_band_eV": 0.2, "below_conduction_band_eV": 0.57}, {"charges": "0/-1", "above_valence_band_eV": 0.37, "below_conduction_band_eV": 0.39}, {"charges": "-1/-2", "above_valence_band_eV": null, "below_conduction_band_eV": null}, {"charges": "-2/-3", "above_valence_band_eV": null, "below_conduction_band_eV": null}]}, "ground_state": {"method": "r²SCAN", "program": "our DFT code", "energy_above_hull_meV_per_atom": 0, "magnetic_order": "none"}, "notes_on_the_results": {"notes": ["Charges from +3 to −3 were calculated, in a supercell of 54 atoms whose images lie 12.0 Å apart. There, at one mean-value k-point, away from Γ, VASP relaxed 27 defect structures with PBEsol, and then, with r²SCAN, the best at each charge that the defect held. A relaxation stops, often at its first step in the second functional, once it is predicted to gain under 4 meV more in the first or 8 meV in the second, and that gain is counted. One that runs out of steps may have up to 50 meV left. The size correction (after Kumagai and Oba) uses a static permittivity of 17.5. Across a direct gap of only 0.37 eV that permittivity may be too large, and so the correction too small.", "VASP then relaxed the perfect cell and five of the defect's structures in HSE06, on the same lattice. The perfect cell's atoms hardly moved. The valence-band top is the perfect cell's highest level, moved by HSE06's own step from its k-point to the true top, and the gap of 0.8 eV is HSE06's by our DFT code. The step from the perfect cell's highest filled level to the valence-band top is 0.30 eV, by two HSE06 runs in our DFT code on r²SCAN's structures: the perfect supercell at its one k-point, and the crystal's own cell on a k-mesh. Having only one k-point shifts that level, usually downwards through the exact exchange, and counting the step from it cancels that error.", "A carrier that is widely spread in r²SCAN isn't shown to be localised in the hybrid. In so small a cell its exchange with itself and the size correction then make its level too deep, so that isn't settled. In our tests such acceptors came out 0.15 to 0.35 eV deeper than measured.", "With r²SCAN, VASP also relaxed the states that come within 1 eV of being stable in a larger supercell, of 256 atoms whose images lie 19.7 Å apart, and corrected them likewise. That changed their energies by +0.17 eV at +1, +0.09 eV at 0, +0.73 eV at −1, +0.63 eV at −2 and +0.65 eV at −3. That cell is body-centred cubic, and its one k-point, the zone's corner P, at (¼, ¼, ¼), keeps the whole symmetry of a tetrahedral site. The first cell's k-point doesn't, and so it splits degenerate levels, and can lower a defect's energy and distort it falsely. So a distortion that is described here may be partly or wholly false. HSE06 wasn't run in that cell, and its energies at those charges are given the same changes. A still larger cell might move a level by up to as much again, either way.", "The structure changes from the first supercell to the larger, by about 0.4 Å at a charge of −1 and 0.3 Å at a charge of −3. So that change of energy includes a change of form, which the hybrid may not share, and the levels beside such a charge are less sure.", "At so high a charge as −3, the larger supercell isn't known to be more accurate than the first, so what rests on its change there is less sure.", "Only one spin was run at each charge in the larger supercell. At a charge of −1, a state with more unpaired electrons may lie as low there or lower, and would then move any level beside that charge. So near a band edge, and at so high a charge, (−1/−2) and (−2/−3) may not lie in the gap at all, given the error of the correction for the cell's size. That leaves the list of stable charges and the levels (−1/−2) and (−2/−3) unsettled.", "As the Fermi level rises through the gap, the defect's charge seems to go from +1 to 0, then −1, then −2, then −3. (+1/0) lies 0.20 eV above the valence-band top and 0.57 eV below the conduction-band bottom. (0/−1) lies 0.37 eV above the valence-band top and 0.39 eV below the conduction-band bottom. (−1/−2) isn't settled, and came out 0.51 eV above the valence-band top and 0.25 eV below the conduction-band bottom. (−2/−3) isn't settled, and came out 0.74 eV above the valence-band top and 0.02 eV below the conduction-band bottom.", "At a charge of +1, it has 1 Ge at 1.85 Å, where Ge had 4 Ge at 2.46 Å (of which 3 Ge are now 2.88 to 2.93 Å away), and lies 0.8 Å off the site. At a charge of 0, with one unpaired electron and 51% of the atoms' spin on two Ge, it has 1 Ge at 1.85 Å, where Ge had 4 Ge at 2.46 Å (of which 3 Ge are now 2.71 to 3.15 Å away), and lies 1.1 Å off the site. At a charge of −1, it has 2 Ge at 2.02 to 2.11 Å, where Ge had 4 Ge at 2.46 Å (of which 2 Ge are now 3.05 Å away), and lies 1.4 Å off the site. At a charge of −2, with one unpaired electron and 34% of the atoms' spin on one Ge, it has 2 Ge at 1.84 to 2.42 Å, where Ge had 4 Ge at 2.46 Å (of which 2 Ge are now 2.96 Å away), and lies 1.4 Å off the site. At a charge of −3, it has 2 Ge at 1.84 to 2.40 Å, where Ge had 4 Ge at 2.46 Å (of which 2 Ge are now 2.88 to 2.93 Å away), and lies 1.4 Å off the site.", "The defect's own relaxation in HSE06 gained 0.01 eV at +1, 0.01 eV at 0, 0.02 eV at −1, 0.01 eV at −2 and 0.01 eV at −3.", "No figures are given for its capture of an electron at a charge of 0, since the atoms' relaxation between the two charges was calculated only in the first supercell, whose k-point can distort them falsely.", "Each charge's spin was chosen at a k-point that splits degenerate levels, and in PBEsol unless another came close there, so a higher one may be the true one. At a charge of −1 and −2 the larger supercell changed the energy by far more than is usual, which may come from the first cell's k-point or from a change of structure, so the energies and levels there are less sure. Only the nearest neighbours are listed, so longer bonds may be left out.", "The charge 0 is stable by only 0.08 eV, which is within this method's error, so it may not be stable at all.", "The remaining notes are on the crystal's structure and ground state.", "In r²SCAN, a gap as narrow as this crystal's is often half the real one, or less."]}, "run_times": {"this_property": ["Our DFT code, r²SCAN single point (2 atoms, 6×6×6 k-mesh): 4 s on 4 vCPUs (Intel Xeon).", "Our DFT code, HSE06 single point with band energies (2 atoms, 7×7×7 k-mesh, bands at 3 k-points): 10 s on 16 vCPUs (AMD EPYC).", "Our DFT code, r²SCAN single point with band energies (2 atoms, 7×7×7 k-mesh, bands at 4 k-points): 5 s on 4 vCPUs (Intel Xeon).", "Our DFT code, r²SCAN DFPT Γ-point phonons, permittivity and Born charges with their ground state (2 atoms, 9×9×9 k-mesh, further k-points of its own for the field's response): 20 s on 4 vCPUs (Intel Xeon).", "pydefect, finite-size charge corrections, 38 runs: 1 to 4 s each on 4 vCPUs (AMD EPYC), summing to 76 s.", "Our DFT code, HSE06 single point of the perfect supercell for the step to the valence-band top (54 atoms, 1 k-point): 13 s on 16 vCPUs (Intel Xeon).", "Our DFT code, HSE06 single point with band edges for the step to the valence-band top (2 atoms, 576 k-points): 7 s on 16 vCPUs (Intel Xeon).", "Its runs, timed or not, include those on the perfect crystal, and the semilocal search for the defect's structures."]}}